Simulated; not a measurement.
{"formula": "TaRuAs", "space_group": "P-6m2", "property": "electric field gradients and quadrupole couplings", "method": {"name": "r²SCAN", "program": "dft", "known_error": "In our tests on 74 crystals, 83 quadrupole couplings of various elements lay typically 10% from the measured ones, and within 25% four times in five, though small ones can be far off."}, "notes": ["The gradients are for atoms at rest. Vzz is the tensor's principal value of largest size. A coupling is the size of eQVzz/h, for the isotope's tabulated quadrupole moment Q (Stone, IAEA, INDC(NDS)-0833, 2021).", "Spin–orbit coupling is left out, which can move the gradients at and beside Ta. In our tests it moved some heavy elements' by next to nothing, and Bi's in Bi₂Se₃ by over half."], "caution": "Some of these results are doubtful; see the notes after them.", "values": {"sites": {"Ta": {"Vzz_1e21_V_per_m2": -10.2, "asymmetry": 0.0, "isotope": "181Ta", "quadrupole_coupling_size_MHz": 782, "highest_NQR_line_MHz": 167}, "Ru": {"Vzz_1e21_V_per_m2": 1.0, "asymmetry": 0.0, "isotope": "101Ru", "quadrupole_coupling_size_MHz": 11.2, "highest_NQR_line_MHz": 3.35}, "As": {"Vzz_1e21_V_per_m2": 10.2, "asymmetry": 0.0, "Vzz_axis": "along c", "isotope": "75As", "quadrupole_coupling_size_MHz": 76.8, "highest_NQR_line_MHz": 38.4}}}, "structure": {"cell": {"a": 4.248, "c": 2.921}, "sites": [["Ta", "1a", 0, 0, 0], ["Ru", "1d", "1/3", "2/3", 0.5], ["As", "1f", "2/3", "1/3", 0.5]], "relaxed_in": "r²SCAN", "starting_structure": "a calculated one from the Alexandria database"}, "ground_state": {"method": "r²SCAN", "program": "dft", "energy_above_hull_meV_per_atom": 137, "magnetic_order": "none"}, "notes_on_the_results": {"notes": ["By Löwdin's projections, As's p orbital along the axis of Vzz holds 1.10 electrons, and the two across it 1.21 each on average. These counts move charge from anions to cations, so they compare only between sites with like neighbours, and to about 0.03 electron. In our tests an imbalance of under 0.2 electron followed the gradient poorly.", "At Ta and Ru, a coarser mesh of k-points may change the gradient by up to a quarter, or by 0.04 × 10²¹ V/m² where it is small.", "The remaining notes are on the crystal's structure and ground state.", "The crystal lies 137 meV per atom above another structure of this formula, one built by analogy with a form of TaRuSb, in space group F-43m."]}, "run_times": {"this_property": ["r²SCAN single point with electric field gradients (3 atoms, 25,688 k-points): 8 s on 16 vCPUs (AMD EPYC).", "r²SCAN single point with electric field gradients (3 atoms, 10,108 k-points): 69 s on 4 vCPUs (Intel Xeon).", "r²SCAN single point (3 atoms, 5,888 k-points): 40 s on 4 vCPUs (Intel Xeon).", "Together these used 9.4 vCPU-minutes."]}}